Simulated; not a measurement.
{"formula": "Mg3In", "space_group": "I4/mmm", "property": "relaxed structure and formation energy", "method": {"name": "r²SCAN", "program": "dft", "known_error": "On alloys and other crystals with few anions or none in our tests, it missed measured formation enthalpies by 0.05 eV per atom and volumes by 1.5% on average. Its competing phases and elements may have used any of our builds. Put on one zero, their energies agreed within 0.13 meV per atom in nine of ten, but about one magnetic run in fifty ended in another state."}, "notes": ["A learned potential took the relaxation's first steps, and DFT finished it. No distortion of lower symmetry was looked for, except any that an order of spins or orbitals brings, so the crystal may be unstable against one.", "The hull is built from a list of measured and predicted phases of these elements, in the same method. Most of those were relaxed by a learned potential and then loosely by DFT, which in a few left the potential's cell as it was.", "The states at the Fermi level are averaged over about 0.1 eV.", "A label such as Mg1 counts that element's sites, in the structure's order.", "The formation energy is relative to hcp Mg and tetragonal In."], "structure": {"cell": {"a": 4.47, "c": 8.958}, "sites": [["Mg", "2a", 0, 0, 0], ["Mg", "4d", 0, 0.5, 0.25], ["In", "2b", 0, 0, 0.5]], "relaxed_in": "r²SCAN", "before_relaxation": {"source": "a calculated one from the Alexandria database", "space_group": "I4/mmm", "cell": {"a": 4.487, "c": 9.102}, "sites": [["Mg", "2a", 0, 0, 0], ["Mg", "4d", 0, 0.5, 0.25], ["In", "2b", 0, 0, 0.5]]}}, "values": {"formation_energy_eV_per_atom": -0.097, "energy_above_hull_meV_per_atom": 15, "cohesive_energy_eV_per_atom": 1.98, "band_gap_eV": 0.0, "states_at_fermi_level_per_eV_per_atom": 0.37, "unenhanced_sommerfeld_coefficient_mJ_per_K2_per_mol_of_atoms": 0.87, "density_g_per_cm3": 3.48, "volume_Å3_per_atom": 22.38, "magnetic_order": "none", "dimensions_of_bonding": 3, "is_polar": false, "nearest_neighbours_Å": {"Mg–In": 3.16, "Mg–Mg": 3.16}, "neighbours": {"Mg1": "4 In at 3.16 Å and 8 Mg at 3.16 Å [cuboctahedron]", "Mg2": "8 Mg at 3.16 Å and 4 In at 3.16 Å [cuboctahedron]", "In": "12 Mg at 3.16 Å [cuboctahedron]"}, "lowest_mixture_of_other_formulas": [{"formula": "Mg5In2", "space_group": "Ibam", "share_of_atoms": 0.875, "formation_energy_eV_per_atom": -0.119, "structure_is_from": "the Materials Project"}, {"formula": "Mg", "share_of_atoms": 0.125}], "energy_above_that_mixture_meV_per_atom": 8}, "measured": ["Measured on InMg3 (AuCu3 type, Pm-3m): band gap 0 eV (a metal, no gap)."], "notes_on_the_results": {"notes": ["The crystal lies 15 meV per atom above another structure of this formula, one from the Materials Project in space group R-3m. That structure has a formation energy of −0.112 eV per atom and 22.2 Å³ per atom, and is listed with 16 atoms in its primitive cell. On its own mesh of k-points, that structure's gap is zero in r²SCAN. The Materials Project or the COD lists a sample in that space group.", "No moments survive from a start with parallel spins."]}, "run_times": {"relaxation_and_ground_state": ["The learned potential PET-MAD, first guess at the structure, which DFT may not use (4 atoms): 20 s on 4 vCPUs (AMD EPYC).", "r²SCAN single point, 3 runs (4 atoms): from 7 s (400 k-points, spin-polarised, light settings) to 12 s (5×5×5 k-mesh, spin-polarised) on 4 vCPUs (Intel Xeon), summing to 27 s.", "r²SCAN relaxation (4 atoms, 432 k-points, 5 steps): 15 s on 4 vCPUs (Intel Xeon).", "r²SCAN relaxation (4 atoms, 15×15×15 k-mesh, 7 steps): 12 s on 16 vCPUs (Intel Xeon).", "r²SCAN single point with band energies (4 atoms, 600 k-points, bands at 210 k-points): 13 s on 4 vCPUs (Intel Xeon).", "Together these used 8.2 vCPU-minutes."]}}